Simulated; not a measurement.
{"formula": "Sr2Pt4ZnSi3", "space_group": "P-4m2", "property": "orbital make-up of the electronic states", "method": {"name": "r²SCAN, with Löwdin's projections of the states", "program": "our DFT code", "known_error": "In our tests on 61 crystals, our DFT code and VASP agreed within 0.05 eV on a centre and 1 point on a share nine times in ten, but another choice of orbitals often changes a share by 10 to 60% of itself, and typically moves a centre by 0.1 eV, or by 0.3 for an early metal's d and 0.7 for a metal's p."}, "notes": ["Our DFT code projects the states on free atoms' orbitals, made orthogonal by Löwdin's method, and our own script averages over energy, so counts and shares are approximate.", "A shell's centre is the mean energy of the middle 80% of its filled states, over all its element's atoms, and its marks are the means around their 10% and 90% points. Its count includes its share of the bonds, so a formally empty shell has one too.", "In our tests against measurement (in arXiv:1505.05245 and arXiv:2007.11150), r²SCAN put the d states of Zn and Cd 1.6 to 3.2 eV too high.", "Energies are from the Fermi level, and states are counted down to −12 eV, or −17 for Zn 3d and Si 3p. A shell may have gaps between its marks, so its centre is a mean and needn't be a level. Weight in a distant band can pull a mark far out, and the centre too.", "Densities of states are of both spins, and are converged to about 5%, except beside narrow peaks and in dips. Those at the Fermi level are averaged over about 0.1 eV, so beside a steep edge they take in its tail.", "The rest of the states lies in shells that aren't named, such as most elements' outer s, or in no orbital, as between the atoms. Most metals' empty p shells aren't projected on, so their neighbours' counts and shares take in part of that weight.", "The empty d shell of Sr is projected on for the shares, and not for the counts.", "The d shell of Sr is wide enough to take in part of the neighbours' states, so its weight at the Fermi level can be too high.", "These states are calculated without spin–orbit coupling, which would split Pt 5d."], "values": {"filled_shells": {"Pt 5d": {"electrons_per_atom": 9.1, "centre_eV": -3.92, "lower_mark_eV": -5.9, "upper_mark_eV": -2.1}, "Zn 3d": {"electrons_per_atom": 10.0, "centre_eV": -7.57, "lower_mark_eV": -7.7, "upper_mark_eV": -6.8}, "Si 3p": {"electrons_per_atom": 3.1, "centre_eV": -3.78, "lower_mark_eV": -6.4, "upper_mark_eV": -0.5}}, "states_at_the_fermi_level_per_eV_per_atom": 0.5, "mean_states_per_eV_per_atom_in_ranges_from_the_fermi_level": {"−1.5 to 0 eV": 0.41, "−0.3 to 0 eV": 0.5, "0 to 0.3 eV": 0.45, "0 to 1.5 eV": 0.38}, "shares_at_the_fermi_level_percent": {"Si 3p": 36, "Pt 5d": 27, "Sr 4d": 20, "the rest": 17}, "states_at_the_fermi_level_per_eV_per_atom_of_its_element": {"Sr 4d": 0.49, "Pt 5d": 0.33, "Zn 3d": 0.013, "Si 3p": 0.59}}, "structure": {"cell": {"a": 4.348, "c": 9.829}, "sites": [["Sr", "2g", 0, 0.5, 0.2534], ["Pt", "1a", 0, 0, 0], ["Pt", "1b", 0.5, 0.5, 0], ["Pt", "2g", 0, 0.5, 0.6309], ["Zn", "1c", 0.5, 0.5, 0.5], ["Si", "1d", 0, 0, 0.5], ["Si", "2g", 0, 0.5, 0.8769]], "relaxed_in": "r²SCAN", "starting_structure": "a calculated one from the Alexandria database"}, "ground_state": {"method": "r²SCAN", "program": "our DFT code", "energy_above_hull_meV_per_atom": 13, "magnetic_order": "none"}, "notes_on_the_results": {"notes": ["Within 1.5 eV of the Fermi level the density of states, per eV and atom and averaged over about 0.1 eV, is highest (0.53) at −0.55 eV. Within 1.5 eV of the Fermi level it is lowest (0.25) at −1.40 eV."]}, "run_times": {"this_property": ["Our DFT code, r²SCAN single point with density of states, 2 runs (10 atoms, 256 k-points, 1,575-point k-mesh for the density of states): 23 to 24 s each on 16 vCPUs (AMD EPYC).", "Of these, the runs added for the analysis of the shells (methods run: r²SCAN) used 6.4 vCPU-minutes.", "Of these, the runs added for the analysis of the Fermi level (methods run: r²SCAN) used 6.1 vCPU-minutes.", "A calculation may also rest on runs that weren't added for it."]}}